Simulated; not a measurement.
{"step": "SiI2N(CH3)2* → N(CH3)2* + SiI2*", "face": "tetragonal MoSi₂(112)", "about": "Part of a network of reactions for the thermal atomic layer deposition of MoSi2 on itself. The slab was cut from the crystal at rev-vdW-DF2's lattice (a = 3.215, c = 7.867 Å), and is 8.3 Å thick, with its lowest 57% of atoms held and Si outermost. In rev-vdW-DF2 it had the lowest surface energy of 19 endings of 9 low-index faces that aren't polar, each in its smallest cell, at chemical potentials midway between those of the film's equilibria with its two neighbouring solids. In rev-vdW-DF2's tests of this slab with Cl, CO and an adatom, a finer k-mesh than the energies' moved an energy of adsorption by up to 0.02 eV (1.8%), a wider cell (where the site was the same) by 0.03 eV (2.3%), and more held layers by 0.09 eV (7.4%), where the percentages are of those energies' mean size. Its outer atoms shift off their symmetric places, in patterns that lie within 0.02 eV a cell of one another. The film is taken to be this form of the crystal, though it may grow in another, or be amorphous.", "method": "Plane-wave PAW DFT in our DFT code. rev-vdW-DF2 made the structures and vibrations, from starts that learned potentials proposed, and r²SCAN+rVV10, optB88-vdW and RPBE are single points on those structures. optB88-vdW is close kin to rev-vdW-DF2, so their agreement shows little, and RPBE has no dispersion, so it binds large fragments too weakly. A star marks what is adsorbed. Each fragment is alone in its cell on a clean face, where a film that grows is crowded and rough. Energies are electronic, with no zero-point energy unless they say so. The slab is Mo24Si60, with its lowest 48 atoms held, in a cell of 1.24 nm² by 25 Å, with a dipole correction. Its k-mesh is 2×2 shifted for structures and 3×3 for energies, which are extrapolated from a Gaussian smearing of 0.2 eV. Each energy had a search for lower electronic states. rev-vdW-DF2's also tested for a magnet, and the other methods have spin only where it found one. Wavenumbers are with the slab held still, so by the reduced mass the stretch of a bond to one of its atoms is too low, by up to about half where that atom is much the lighter. Reactants and products are each at their lowest found, and apart, from runs that aren't among those timed here. Atoms count as bonded within 1.22 times the sum of their covalent radii plus 0.1 Å, and hollows of different stacking aren't told apart.", "search": "The learned potential PET-MAD began 18 scans and 40 guesses with the bonds half made, and refined the lowest, which it also tried at 24 other places. Another learned potential climbed from 32 copies of the lowest tops. DFT tried 2 of the lowest paths, and a lower one may exist. Moves between sites and conformers are taken to be faster than the step. One calculator jumped between all these structures, which is the likely cause of any warning on its trajectory's energy.", "known_errors": ["Against 15 barriers of small molecules on Ru, Rh, Ir and NiAl, derived from measurements (three are those of functionals that match molecular beams, one of them RPBE), the mean absolute error was 0.41 eV (46% of the mean size) in rev-vdW-DF2, 0.50 (55%) in r²SCAN+rVV10, 0.35 (39%) in optB88-vdW and 0.16 (18%) in RPBE. On average rev-vdW-DF2 put the 7 from the gas 0.56 eV (77%) too low, the 5 splittings on the surface 0.29 eV (31%) too low and the 3 recombinations 0.28 eV (22%) too high. In rev-vdW-DF2, 29 differences between them of over 0.2 eV (0.87 on average) were 58% off, and 86% had the right sign. So rev-vdW-DF2 missed our pass mark (0.2 eV and 25%, with differences under 50% off and 85% right in sign). RPBE met it. Trends between faces are barely tested. No measured case had a halogen, a precursor or a large ligand, or was on Mo or a silicide.", "A random 162 steps were searched again on PET-MAD alone, about three times as hard and from another seed. In rev-vdW-DF2 its top was over 0.1 eV lower (about 14% of a typical barrier) in 24, and that much higher in 11. Only 10 of the lower ones were converged saddles that lead to the products, and those were at most 0.5 eV lower.", "As a test of the program alone, VASP made r²SCAN+rVV10 single points on the same structures for 1099 steps of smaller fragments without spin. Its barriers differed from our DFT code's by a mean 0.004 eV (0.6% of their mean size), and by at most 0.03."], "outcome": "The top is a saddle that was converged on DFT's forces, with a negative curvature along its mode. DFT relaxations from its two sides gave the structures before and after it. Those could stop at 0.05 eV/Å, so either may be a shelf and no true minimum.", "top_above_the_reactants_eV": {"rev-vdW-DF2": 0.24, "r²SCAN+rVV10": 0.3, "optB88-vdW": 0.19, "RPBE": 0.16, "range": "0.14 eV, 63% of their mean size (0.11 eV without RPBE)"}, "reaction_energy_eV": {"rev-vdW-DF2": 0.08, "r²SCAN+rVV10": 0.1, "optB88-vdW": 0.03, "RPBE": -0.32, "range": "0.42 eV, 317% of their mean size (0.07 eV without RPBE)", "signs": "differ, but only by RPBE's"}, "rates": {"about": "By transition-state theory, at kT/h over the highest in free energy of the top and the two sides, with no tunnelling, diffusion or count of equivalent paths. Where two fragments meet, a constant is per site, and is to be multiplied by both coverages. The adsorbate's atoms vibrate harmonically on a rigid slab, with imaginary modes and those under 50 cm⁻¹ raised to that, which understates the entropy of what is loosely bound.", "°C": [200, 300, 400], "forward": {"rev-vdW-DF2_zero_point_change_to_the_top_eV": -0.04, "rev-vdW-DF2_prefactor_over_the_top_at_300_°C_per_s": "1.1e+13", "log10_rate_constant_per_s": {"rev-vdW-DF2": [10.9, 11.3, 11.6], "r²SCAN+rVV10": [10.2, 10.7, 11.1], "optB88-vdW": [11.5, 11.8, 12.0], "RPBE": [11.8, 12.0, 12.2], "range": [1.6, 1.3, 1.1], "range_without_RPBE": [1.3, 1.1, 0.9]}}, "backward": {"rev-vdW-DF2_zero_point_change_to_the_top_eV": 0.0, "rev-vdW-DF2_prefactor_over_the_top_at_300_°C_per_s": "3.0e+11", "log10_rate_constant_per_s": {"rev-vdW-DF2": [9.8, 10.1, 10.3], "r²SCAN+rVV10": [9.3, 9.7, 9.9], "optB88-vdW": [9.8, 10.1, 10.3], "RPBE": [6.3, 7.2, 7.9], "range": [3.5, 2.9, 2.4], "range_without_RPBE": [0.5, 0.4, 0.4]}}}, "in_rev-vdW-DF2": {"apart": {"SiI2N(CH3)2*": "N to 1 Si; Si to 1 Mo and 1 Si; I to 1 Si", "N(CH3)2*": "N to 1 Si", "SiI2*": "Si to 1 Mo and 1 Si"}, "along_the_path": {"before": {"eV_against_the_top_on_the_structures_mesh": -0.19, "parting_N5–Si10_Å": 1.96, "bonded": "N to 1 Si; Si to 1 Mo and 2 Si"}, "top": {"eV_against_the_top_on_the_structures_mesh": 0.0, "parting_N5–Si10_Å": 2.6, "bonded": "N to 1 Si; Si to 1 Mo and 1 Si"}, "after": {"eV_against_the_top_on_the_structures_mesh": -0.03, "parting_N5–Si10_Å": 3.12, "bonded": "N to 1 Si; Si to 1 Mo and 1 Si"}}, "at_the_top": {"bonds_to_the_slab_Å": {"N5–Si(s)": [1.81], "Si10–Si(s)": [2.38], "Si10–Mo(s)": [2.55]}, "own_bonds_Å": {"C1–N5": 1.47, "N5–C6": 1.47, "Si10–I11": 2.53, "Si10–I12": 2.52}, "bader_charge_e": -0.67, "bader_charges_e": {"C1": 0.3, "N5": -1.36, "C6": 0.3, "Si10": 0.87, "I11": -0.43, "I12": -0.43}, "work_function_eV": {"clean": 4.58, "with_it": 4.62}, "d_band_centre_of_the_bonded_atoms_when_clean_eV": -0.28, "largest_move_of_a_slab_atom_Å": 0.26, "wavenumbers_cm-1": "53i 26 42 53 61 68 103 105 165 175 215 224 265 278 334 352 382 523 897 1018 1063 1100 1120 1206 1381 1406 1410 1425 1428 1443 2883 2885 2968 2970 3011 3020", "structure_Å": "C1 0.00 0.00 2.63; H2 0.80 0.77 2.61; H3 -0.27 -0.20 3.68; H4 0.39 -0.93 2.19; N5 -1.19 0.46 1.90; C6 -1.67 1.72 2.51; H7 -1.93 1.53 3.56; H8 -0.89 2.50 2.47; H9 -2.56 2.09 1.99; Si10 -3.07 -1.27 1.42; I11 -1.92 -3.00 2.85; I12 -4.74 -0.09 2.89; Si(s) -0.99 0.51 0.10; Mo(s) -2.85 -0.94 -1.10; Si(s) -4.48 -2.73 0.17"}}, "doubts": ["Some of these results are doubtful; see the notes after them."], "notes_on_the_results": {"doubts": ["SiI2* has a pose 0.12 eV lower in rev-vdW-DF2 that counts as broken, though its Si–I distance is only 3.30 Å, so its energy depends on where a bond is taken to end."]}, "run_times": ["a search for a fragment's poses with the learned potential PET-MAD (96 atoms): 599 s on 16 vCPUs (AMD EPYC).", "a search for a step's saddles with the learned potential PET-MAD (96 atoms): 1,025 s on 16 vCPUs (AMD EPYC).", "rev-vdW-DF2 search for a saddle and its ends in our DFT code, with the learned potential PET-MAD choosing the steps (96 atoms): 547 s on 16 vCPUs (AMD EPYC).", "rev-vdW-DF2 relaxation of a slab in our DFT code (84 atoms): 23 s on 16 vCPUs (AMD EPYC).", "rev-vdW-DF2 single point on a slab in our DFT code, with a search for lower electronic states, 3 runs (84 to 96 atoms): 16 to 336 s each on 16 vCPUs (AMD EPYC).", "r²SCAN+rVV10 single point on a slab in our DFT code, with a search for lower electronic states, 2 runs (84 to 96 atoms): 92 to 198 s each on 16 vCPUs (AMD EPYC).", "optB88-vdW single point on a slab in our DFT code, with a search for lower electronic states, 2 runs (84 to 96 atoms): 29 to 64 s each on 16 vCPUs (AMD EPYC).", "RPBE single point on a slab in our DFT code, with a search for lower electronic states, 2 runs (84 to 96 atoms): 38 to 41 s each on 16 vCPUs (AMD EPYC).", "searches for saddles and their ends with a learned potential, and not DFT (96 atoms): 40 s on one shared H100.", "rev-vdW-DF2 force constants of an adsorbate by finite differences in our DFT code, 2 runs (96 atoms): 620 to 745 s each on 16 vCPUs (AMD EPYC)."]}